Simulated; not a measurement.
{"formula": "VRh6Ga5", "space_group": "Cmmm", "property": "Bader charges", "method": {"name": "r²SCAN, with Bader's analysis of the density", "program": "our DFT code", "known_error": "In our tests on over 100 crystals, our DFT code's and VASP's mean charges of an element differed by 0.01 e in the median, and by about 0.3 e at most, in perchlorates, where our DFT code's match a calculation with all the electrons."}, "notes": ["Sites are numbered by element in the order of the structure's list, and are given only where an element's atoms differ by 0.05 e or more.", "A Bader charge is not an oxidation state: in a salt it's usually smaller, and in an alloy it also counts how the atoms share the space.", "Our own script averages the atoms' charges, and gives any maximum of the density on a bond between two like atoms of a non-metal or metalloid to those atoms.", "Electrons between the atoms, as in an electride, count as an atom's unless the density has a maximum there.", "The remaining notes are on the crystal's structure and ground state.", "r²SCAN can give a metal moments that are too large, or that the real one lacks, and can choose the wrong order."], "structure": {"cell": {"a": 4.242, "b": 12.75, "c": 6.044}, "sites": [["V", "2a", 0, 0, 0], ["Rh", "4l", 0, 0.5, 0.2582], ["Rh", "8n", 0, 0.1694, 0.2515], ["Ga", "2d", 0, 0, 0.5], ["Ga", "4i", 0, 0.339, 0], ["Ga", "4j", 0, 0.3342, 0.5]], "relaxed_in": "r²SCAN", "starting_structure": "a calculated one from the Alexandria database"}, "values": {"mean_charges_e": {"V": 1.16, "Rh": -0.72, "Ga": 0.63}, "charges_of_unlike_sites_e": {"Rh1": -0.77, "Rh2": -0.69, "Ga1": 0.61, "Ga2": 0.59, "Ga3": 0.67}, "mean_basin_volumes_Å3": {"V": 9.7, "Rh": 16.5, "Ga": 11.0}}, "ground_state": {"method": "r²SCAN", "program": "our DFT code", "energy_above_hull_meV_per_atom": 3, "magnetic_order": "antiferromagnetic"}, "run_times": {"this_property": ["Our DFT code, r²SCAN single point with Bader charges (24 atoms, 280 k-points, spin-polarised): 1.9 min on 16 vCPUs (AMD EPYC)."]}}